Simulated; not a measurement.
{"formula": "La3FeInS7", "space_group": "P6_3", "property": "surface energy and band edges", "of": {"face": "(1 0 -1 1)", "terminations": ["S, with half a plane of S at 0.20 Å and LaS at 1.05 Å beneath it as cut", "half a plane of S, with La at 0.52 Å beneath it as cut"]}, "method": {"name": "r²SCAN on a slab", "program": "dft"}, "notes": ["Those differ slightly, which adds to the error of any difference between the runs, and can by itself fail a check.", "The cut isn't flat, but goes round some atoms.", "The slab's two sides differ, so its energy and stress are their means, and any pair of numbers is in the order of the terminations.", "The slab is bare and stoichiometric. A learned potential (PET-OMat) chose its cut.", "The remaining notes are on the crystal's structure and ground state.", "r²SCAN can choose the wrong magnetic order, or give one to a crystal that really has none."], "caution": "Some of these results are doubtful; see the notes after them.", "values": {"mean_surface_energy_J_per_m2": null, "ionisation_energy_eV": null, "electron_affinity_eV": null}, "structure": {"cell": {"a": 10.179, "c": 6.337}, "sites": [["La", "6c", 0.1497, 0.3737, 0], ["Fe", "2a", 0, 0, 0.3109], ["In", "2b", "1/3", "2/3", 0.4275], ["S", "2b", "1/3", "2/3", 0.8067], ["S", "6c", 0.0829, 0.5683, 0.2613], ["S", "6c", 0.0939, 0.2268, 0.5722]], "relaxed_in": "r²SCAN", "starting_structure": "a measured one from the Crystallography Open Database", "slab": {"atoms": 192, "thickness_A": 20.6, "surface_cell": {"a": 11.95, "b": 18.82, "gamma": 79.9}}}, "ground_state": {"method": "r²SCAN", "program": "dft", "energy_above_hull_meV_per_atom": 13, "magnetic_order": "antiferromagnetic", "kind_of_order_is_decided_in_this_method": false}, "notes_on_the_results": {"notes": ["As cut, the slab has an electric field inside, from a polar cut or from charge that passes between its sides, and it wasn't relaxed. Another termination of this face needn't have one. Such a field tilts a slab's levels, and makes its energy depend on its thickness. So its figures are unreliable, and none is given as a value.", "The cut breaks 9.0 La–S (2.87 to 3.10 Å), 2.7 Fe–S (2.60 to 2.61 Å) and 0.9 In–S (2.40 Å) bonds per nm², besides 2.7 La–S (3.84 to 3.85 Å) contacts, for the two new faces together.", "The remaining notes are on the crystal's structure and ground state.", "The magnetic order is undecided, since the states that were compared may fill their orbitals differently.", "A distortion to a lower symmetry strains the crystal by up to 0.6% and shifts atoms by up to 0.04 Å, which is averaged out in the structure that is given.", "Without a U, the gap in r²SCAN of a compound with moments on an open d shell can be several times too narrow."], "on_the_method": {"known_error": "None applies, since it gives no value."}}, "run_times": {"this_property": ["The learned potential PET-OMat, first guess at the structure, which DFT may not use (48 atoms): 11 s on 4 vCPUs (Intel Xeon).", "The learned potential PET-OMat, screening and relaxations of candidate slabs, 7 runs: from 8 s (at most 96 atoms) to 9.5 min (at most 200 atoms, 7 faces) on 16 vCPUs, summing to 26 min.", "r²SCAN single point, 6 runs (spin-polarised, cell with vacuum): from 12 min (240 atoms, 4 k-points) to 69 min (192 atoms, 15 k-points) on 32 vCPUs, summing to 2.9 h.", "r²SCAN single point, 5 runs (48 atoms, spin-polarised): from 1.8 min (36 k-points) to 2.9 min (15 k-points, cell with vacuum) on 16 vCPUs (AMD EPYC), summing to 12 min.", "r²SCAN single point, out of memory, 2 runs (240 atoms, 16 k-points, spin-polarised, cell with vacuum): 24 to 25 s each on 16 vCPUs (AMD EPYC).", "r²SCAN relaxation in a fixed cell, 2 runs (48 atoms, 12 k-points, spin-polarised, cell with vacuum): 3.2 min (6 steps) and 3.9 min (5 steps) on 16 vCPUs (AMD EPYC).", "r²SCAN relaxation in a fixed cell (96 atoms, 12 k-points, spin-polarised, cell with vacuum, 6 steps): 4.1 h on 16 vCPUs (AMD EPYC).", "r²SCAN single point (96 atoms, 15 k-points, spin-polarised, cell with vacuum): 2.3 h on 16 vCPUs (AMD EPYC).", "r²SCAN single point (48 atoms, 195 k-points, spin-polarised): 54 min on 32 vCPUs (AMD EPYC).", "r²SCAN single point with band energies (96 atoms, 15 k-points, bands at 17 k-points, spin-polarised, cell with vacuum): 15 min on 16 vCPUs (AMD EPYC).", "r²SCAN single point with band energies (144 atoms, 24 k-points, bands at 14 k-points, spin-polarised, cell with vacuum): 29 min on 32 vCPUs (Intel Xeon).", "HSE06 single point with band energies (24 atoms, 12 k-points, bands at 1 k-point, spin-polarised): 80 s on 32 vCPUs (AMD EPYC).", "r²SCAN single point with band energies, 2 runs (24 atoms, bands at 1 k-point, spin-polarised): 35 s (12 k-points) and 71 s (45 k-points) on 16 vCPUs (AMD EPYC).", "r²SCAN single point, 6 runs (spin-polarised): from 62 s (48 atoms, 6 k-points, cell with vacuum) to 13 min (144 atoms, 6 k-points, cell with vacuum) on 16 vCPUs (AMD EPYC), summing to 33 min.", "r²SCAN single point, 4 runs (spin-polarised): from 7.9 min (48 atoms, 264 k-points) to 34 min (144 atoms, 24 k-points, cell with vacuum) on 32 vCPUs, summing to 86 min.", "HSE06 single point (48 atoms, 6 k-points, spin-polarised, cell with vacuum): 9.9 min on 16 vCPUs (AMD EPYC).", "HSE06 single point (96 atoms, 4 k-points, spin-polarised, cell with vacuum): 25 min on 32 vCPUs (Intel Xeon).", "r²SCAN relaxation in a fixed cell, with its SCF unconverged, 2 runs (96 atoms, 12 k-points, spin-polarised, cell with vacuum, 1 step): 6.6 to 12 h each on 16 vCPUs (AMD EPYC).", "r²SCAN relaxation in a fixed cell, out of memory (96 atoms, 12 k-points, spin-polarised, cell with vacuum): 10 s on 32 vCPUs (AMD EPYC).", "r²SCAN relaxation in a fixed cell (96 atoms, 6 k-points, spin-polarised, cell with vacuum, 7 steps): 9.6 min on 16 vCPUs (AMD EPYC).", "r²SCAN relaxation in a fixed cell, 2 runs (144 atoms, spin-polarised, cell with vacuum): 14 min (6 k-points, 8 steps) and 21 min (12 k-points, 5 steps) on 32 vCPUs.", "Together these used 649 vCPU-hours.", "These runs were for 8 cuts of its faces together."]}}